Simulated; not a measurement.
{"formula": "Sc4RhPt2Zn", "space_group": "R-3m", "property": "surface energy and work function", "of": {"face": "(0 0 0 1)", "termination": "half a plane of Zn, with Sc at 1.00 Å beneath it as cut"}, "method": {"name": "r²SCAN on a slab", "program": "dft", "known_error": "In our r²SCAN tests, work functions were 0.2 eV too low on average and up to 0.7 (37 faces of 16 crystals), and five elements' mean surface energies within 21% of measurement; compounds' are untested."}, "notes": ["The surface stress is rough: in our test on one face of a metal, it went from 0.8 to 1.9 N/m with the mesh and the thickness.", "The cut leaves half of one plane on each side, and a face that ends in a whole plane can have very different values.", "The cut breaks 21.6 Sc–Zn (2.85 to 2.89 Å), 16.2 Pt–Zn (3.27 Å), 16.2 Sc–Sc (3.34 Å) and 10.8 Sc–Pt (2.89 Å) bonds per nm², for the two new faces together.", "The slab is bare and stoichiometric. A learned potential (PET-OMat) chose its cut and starting positions, from which r²SCAN relaxed it. A reconstruction may have been missed, and no other thickness was tried.", "The values leave out spin–orbit coupling."], "values": {"surface_energy_J_per_m2": 1.37, "work_function_eV": 3.4, "tensile_surface_stress_averaged_over_directions_N_per_m": 1.9, "outer_atoms_move_out_from_slab_middle_A": {"Zn": -0.15}}, "structure": {"cell": {"a": 4.623, "c": 22.758}, "sites": [["Sc", "6c", 0, 0, 0.1227], ["Sc", "6c", 0, 0, 0.3731], ["Rh", "3a", 0, 0, 0], ["Pt", "6c", 0, 0, 0.2499], ["Zn", "3b", 0, 0, 0.5]], "relaxed_in": "r²SCAN", "starting_structure": "a calculated one from the Alexandria database", "slab": {"atoms": 32, "thickness_A": 15.2, "surface_cell": {"a": 4.62, "b": 8.01, "gamma": 90.0}}}, "ground_state": {"method": "r²SCAN", "program": "dft", "energy_above_hull_meV_per_atom": 9, "magnetic_order": "none"}, "notes_on_the_results": {"notes": ["Another cut of this face gives 1.4 J/m², as the mean of its two sides."]}, "run_times": {"this_property": ["The learned potential PET-OMat, first guess at the structure, which DFT may not use (8 atoms): 11 s on 4 vCPUs (AMD EPYC).", "The learned potential PET-OMat, screening and relaxations of candidate slabs, 3 runs (at most 112 atoms): from 55 s (1 face) to 4.8 min (15 faces) on 16 vCPUs, summing to 6.7 min.", "r²SCAN relaxation in a fixed cell, 7 runs (cell with vacuum): from 20 s (16 atoms, 64 k-points, 5 steps) to 4.2 min (48 atoms, 20 k-points, 5 steps) on 16 vCPUs (Intel Xeon), summing to 11 min.", "r²SCAN single point, 3 runs: from 53 s (16 atoms, 144 k-points, cell with vacuum) to 2.1 min (8 atoms, 1,428 k-points) on 4 vCPUs (Intel Xeon), summing to 4.1 min.", "r²SCAN single point, 10 runs: from 19 s (24 atoms, 84 k-points, cell with vacuum) to 4.5 min (48 atoms, 42 k-points, cell with vacuum) on 16 vCPUs, summing to 17 min.", "Together these used 9.8 vCPU-hours.", "These runs were for 7 cuts of its faces together."]}}